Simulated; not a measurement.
{"material": "amorphous SiO₂/largely crystalline HfO₂ with an oxide layer of V, at 3.6×10¹⁴ cations/cm²", "family": "thinner and thicker dipole layers between amorphous silica and largely crystalline hafnia", "design": {"dopant": "V", "codopant": null, "share": 50, "cations": 4}, "added_cations_1e14_per_cm2": {"V": 3.63}, "method": "Learned potentials made this structure. NEP89 quenched the two films, and PET-MAD relaxed them, and then, with every mass set to 25 u, melted the middle of the stack at 5000 K, held it at 3200 K for 4.5 ps, cooled it to 1400 K in 9 ps and then to 100 K, and relaxed it. r²SCAN at 500 eV (PAW, Γ point, dipole correction) then relaxed it for up to 12 steps, towards 0.12 eV/Å. Atoms tagged 0 stayed where the potentials put them, and those tagged 2 moved as one body. The undoped stacks' and crystalline oxides' values were calculated beforehand in the DFT code, with the same PAW files. A threshold shift is the vacuum step of a blank, which is the same stack with a layer of HfO₂, less this stack's. The blank's layer has as many cations as this one. What HSE06 adds to the blank is taken from a blank with eight. No cell was tested for whether bonds still join the silica to the hafnia.", "check_against_measurements": "At this dose the method failed its check. With La, Al and Y, mean shifts from the blank were 0.165 V off, where predicting no shift gives 0.166, though the three came out in the measured order. From the stack with no layer, which wasn't the check's zero, they were 0.05 V off. The measured values were interpolated or scaled from other doses, and the other elements and quantities are unchecked at this one. No measured shift was compared for V.", "limits": "There is no silicon channel, gate metal or fixed charge, and the layer was put at the interface by hand. The potentials have no explicit long-range electrostatics. PET-MAD's energies favour large dipoles more than r²SCAN's do, so it probably exaggerates differences between layers. The slab's free faces can set its gap. The melt's height is fixed by an assumed volume for each oxide, which the added thickness mostly repeats.", "note": "This is one small glass. Its step scatters from glass to glass by 0.6 to 1.2 V, depending on the layer, so only the mean of many is a prediction. A state's shares are as the DFT code divides it among the atoms, and another division would give other shares.", "zero_of_the_shifts": "The blank only adds HfO₂ to HfO₂, which should shift nothing, yet its vacuum step lies 0.21 ± 0.05 V from that of the stack with no layer, for an unknown cause. So the zero of these shifts is unsure by about that much, and those from the blank were mostly more negative than the measured ones. This layer's mean shift is negative from the blank and positive from the stack with no layer, so the calculation doesn't show which way it moves a threshold.", "threshold_shift_of_all_cells_V": {"mean": -0.183, "standard_error": 0.064, "cells": 127, "mean_from_the_stack_with_no_layer": 0.032}, "r2SCAN": {"vacuum_step_hafnia_less_silica_eV": -3.268, "slab_gap_eV": 0.328, "highest_filled_state_shares": {"Si": 0.05, "O": 0.94, "Hf": 0.0, "V": 0.0}, "lowest_empty_state_shares": {"Si": 0.0, "O": 0.26, "Hf": 0.02, "V": 0.72}, "threshold_shift_V": 1.737, "largest_force_left_eV_per_angstrom": 1.184, "dopants": {"V": {"effective_coordination_number": 3.83, "oxygen_bond_angstrom": 1.732, "share_of_its_oxygens_on_Si": 0.19, "share_of_its_oxygens_on_Hf": 0.69}}, "Si_O_Si_bridges": 46, "oxygens_on_one_Si": 5, "O_O_bonds": 0}, "structure_from_the_learned_potentials": {"cell_angstrom": [10.5, 10.5, 28.0], "elements": "Si O O Si O O O O O O O O O O Si O O O O Si O Si O Si O O O Si O O Si O Si Si O O O O O Si O O Si Si Si Si Si O O O O O O Si Si O O O Si Si Si Si O O O O O O Si Si O O O O Hf O O Hf Hf O O Hf O O O O O Hf Hf O O Hf Hf O O Hf O O O O O Hf O O O Hf Hf Hf O O Hf O O O Hf O O O O O O O O Hf O Hf Hf Hf Hf O O O O O O O O Hf Hf Hf Hf O O O O O O V O O O O V V O O V O", "tags": "10011111001101001000000010101101100110010001010000011001001111001111100122122122222111111222112121112121222112121222112211221121211122121222111111111111111111", "positions_angstrom": [[5.489, 5.301, 9.948], [6.033, 1.217, 6.232], [3.886, 8.082, 8.548], [3.336, 4.254, 12.181], [1.321, 0.384, 11.146], [0.761, 6.207, 11.684], [0.029, 0.827, 9.015], [6.779, 4.456, 10.445], [4.447, 2.524, 7.958], [1.002, 2.716, 5.195], [1.819, 4.044, 11.747], [7.911, 2.182, 11.357], [8.086, 0.843, 7.917], [1.425, 7.92, 9.676], [3.244, 1.565, 8.488], [6.092, 9.52, 7.764], [0.149, 2.82, 10.712], [9.304, 9.105, 7.966], [6.905, 5.936, 5.96], [1.547, 9.244, 5.799], [5.449, 5.414, 8.211], [9.769, 4.477, 8.427], [0.288, 3.91, 7.327], [2.596, 6.413, 5.922], [6.995, 0.054, 12.542], [10.462, 9.365, 5.519], [8.441, 10.277, 10.274], [6.982, 0.121, 6.934], [3.992, 2.816, 12.806], [4.227, 4.677, 10.854], [2.14, 1.703, 5.81], [9.231, 4.561, 11.568], [4.678, 8.038, 11.221], [4.805, 9.402, 8.735], [7.857, 9.764, 5.866], [8.729, 3.444, 9.132], [3.149, 7.584, 11.474], [8.753, 5.523, 7.737], [1.642, 5.239, 5.324], [0.961, 1.597, 10.147], [5.622, 3.816, 6.059], [9.032, 7.354, 5.903], [8.516, 5.862, 6.173], [8.25, 0.63, 11.65], [4.952, 2.414, 6.408], [0.622, 10.289, 12.434], [9.152, 8.893, 6.331], [4.192, 6.049, 5.902], [2.104, 0.169, 5.258], [2.278, 7.878, 5.217], [9.487, 4.816, 5.312], [2.522, 2.016, 9.822], [0.856, 8.696, 12.294], [5.515, 5.344, 6.575], [2.284, 7.912, 8.299], [5.074, 9.36, 10.32], [2.138, 6.531, 7.477], [2.01, 1.713, 7.446], [9.153, 0.012, 8.821], [1.512, 7.557, 11.279], [0.37, 4.599, 11.09], [8.202, 3.652, 10.667], [3.814, 0.082, 8.326], [1.738, 9.137, 7.402], [0.276, 5.097, 9.518], [9.57, 0.288, 12.548], [5.546, 6.827, 10.556], [8.05, 6.419, 15.552], [6.388, 9.322, 13.343], [0.465, 4.179, 5.737], [3.65, 2.209, 5.46], [5.122, 8.613, 12.678], [7.319, 10.042, 22.739], [2.071, 3.031, 22.756], [5.226, 10.118, 16.858], [2.072, 10.036, 22.744], [4.515, 6.528, 22.805], [2.284, 8.142, 18.666], [5.944, 3.031, 21.265], [9.759, 3.035, 22.802], [7.319, 3.038, 22.732], [0.699, 10.036, 21.272], [9.76, 6.538, 22.796], [0.274, 6.216, 15.659], [7.415, 8.058, 13.634], [6.222, 6.635, 19.135], [0.898, 2.996, 19.123], [2.049, 4.977, 15.228], [7.552, 4.779, 18.673], [2.071, 6.538, 22.755], [4.515, 3.026, 22.8], [0.701, 3.038, 21.281], [2.191, 4.913, 18.598], [6.209, 2.915, 19.16], [10.084, 4.786, 20.987], [10.31, 9.871, 17.458], [2.108, 8.284, 20.792], [8.873, 9.872, 19.001], [6.26, 9.99, 18.928], [3.982, 0.932, 17.813], [7.356, 8.286, 20.787], [4.917, 6.631, 17.465], [10.082, 8.287, 20.981], [9.104, 8.236, 17.005], [2.11, 4.788, 20.799], [8.614, 8.286, 22.369], [3.363, 1.279, 22.378], [7.67, 1.18, 18.706], [3.544, 6.453, 18.933], [7.357, 4.794, 20.783], [2.286, 1.462, 18.701], [4.514, 10.028, 22.803], [8.663, 3.076, 18.909], [9.76, 10.036, 22.795], [8.61, 1.286, 22.366], [7.354, 1.287, 20.781], [1.213, 8.494, 17.123], [1.167, 4.229, 16.978], [10.083, 1.289, 20.982], [4.828, 1.279, 20.981], [1.208, 1.215, 16.974], [3.434, 3.26, 18.577], [4.833, 4.782, 20.99], [3.363, 8.278, 22.378], [3.251, 5.587, 16.643], [5.091, 2.859, 17.479], [8.611, 4.786, 22.37], [7.686, 8.259, 18.704], [5.945, 10.032, 21.27], [10.186, 10.351, 15.435], [9.187, 1.182, 17.397], [1.265, 10.106, 19.107], [2.107, 1.291, 20.793], [4.831, 8.28, 20.987], [6.086, 9.508, 14.979], [7.321, 6.537, 22.749], [4.177, 0.778, 15.114], [0.702, 6.537, 21.278], [5.95, 6.532, 21.275], [3.366, 4.779, 22.383], [10.08, 3.0, 17.412], [1.375, 0.573, 13.69], [3.986, 8.588, 17.514], [1.006, 6.527, 19.11], [8.981, 4.679, 17.023], [6.423, 1.324, 17.051], [4.847, 3.284, 15.47], [9.412, 6.447, 16.628], [8.707, 6.471, 18.558], [3.171, 5.158, 13.579], [5.41, 6.756, 15.242], [5.958, 4.777, 17.39], [6.797, 7.618, 15.234], [0.652, 1.185, 15.179], [10.147, 2.517, 15.246], [2.265, 2.884, 14.976], [3.856, 2.323, 14.5], [6.461, 8.187, 17.022]]}, "structure_after_r2SCAN": {"cell_angstrom": [10.5, 10.5, 28.0], "elements": "Si O O Si O O O O O O O O O O Si O O O O Si O Si O Si O O O Si O O Si O Si Si O O O O O Si O O Si Si Si Si Si O O O O O O Si Si O O O Si Si Si Si O O O O O O Si Si O O O O Hf O O Hf Hf O O Hf O O O O O Hf Hf O O Hf Hf O O Hf O O O O O Hf O O O Hf Hf Hf O O Hf O O O Hf O O O O O O O O Hf O Hf Hf Hf Hf O O O O O O O O Hf Hf Hf Hf O O O O O O V O O O O V V O O V O", "tags": "10011111001101001000000010101101100110010001010000011001001111001111100122122122222111111222112121112121222112121222112211221121211122121222111111111111111111", "positions_angstrom": [[5.582, 5.267, 9.861], [6.033, 1.217, 6.232], [3.886, 8.082, 8.548], [3.54, 4.081, 11.874], [1.134, 0.145, 10.75], [0.857, 6.123, 11.696], [-0.025, 1.007, 8.807], [6.826, 4.409, 10.475], [4.447, 2.524, 7.958], [1.002, 2.716, 5.195], [1.954, 4.001, 11.782], [7.99, 2.145, 11.421], [8.086, 0.843, 7.917], [1.464, 7.858, 9.691], [3.244, 1.565, 8.488], [6.092, 9.52, 7.764], [0.228, 2.732, 10.807], [9.304, 9.105, 7.966], [6.905, 5.936, 5.96], [1.547, 9.244, 5.799], [5.449, 5.414, 8.211], [9.769, 4.477, 8.427], [0.288, 3.91, 7.327], [2.596, 6.413, 5.922], [7.181, -0.083, 12.523], [10.462, 9.365, 5.519], [8.61, 10.292, 10.27], [6.982, 0.121, 6.934], [4.316, 2.636, 12.26], [4.225, 4.615, 10.517], [2.14, 1.703, 5.81], [9.313, 4.497, 11.61], [4.771, 7.956, 11.194], [4.805, 9.402, 8.735], [7.857, 9.764, 5.866], [8.775, 3.424, 9.169], [3.246, 7.514, 11.484], [8.753, 5.523, 7.737], [1.642, 5.239, 5.324], [0.93, 1.566, 10.009], [5.622, 3.816, 6.059], [9.032, 7.354, 5.903], [8.516, 5.862, 6.173], [8.405, 0.6, 11.658], [4.952, 2.414, 6.408], [0.722, 10.201, 12.194], [9.152, 8.893, 6.331], [4.192, 6.049, 5.902], [2.104, 0.169, 5.258], [2.278, 7.878, 5.217], [9.487, 4.816, 5.312], [2.516, 1.982, 9.834], [0.973, 8.621, 12.273], [5.515, 5.344, 6.575], [2.284, 7.912, 8.299], [5.107, 9.312, 10.326], [2.138, 6.531, 7.477], [2.01, 1.713, 7.446], [9.191, 0.04, 8.765], [1.608, 7.463, 11.268], [0.453, 4.526, 11.11], [8.261, 3.618, 10.704], [3.814, 0.082, 8.326], [1.738, 9.137, 7.402], [0.314, 5.014, 9.54], [9.733, 0.251, 12.564], [5.642, 6.76, 10.535], [8.966, 6.125, 15.064], [6.658, 9.091, 13.215], [0.465, 4.179, 5.737], [3.65, 2.209, 5.46], [5.337, 8.408, 12.66], [8.411, 9.51, 22.437], [3.163, 2.499, 22.454], [6.316, 9.51, 16.886], [3.163, 9.504, 22.442], [5.606, 5.996, 22.504], [3.284, 7.599, 18.37], [7.035, 2.5, 20.963], [10.85, 2.503, 22.5], [8.41, 2.507, 22.431], [1.79, 9.505, 20.971], [10.852, 6.007, 22.494], [1.14, 5.799, 15.321], [7.782, 7.834, 13.234], [7.291, 6.074, 18.831], [1.966, 2.499, 18.849], [2.887, 4.649, 15.0], [8.512, 4.236, 18.338], [3.162, 6.007, 22.453], [5.606, 2.494, 22.498], [1.792, 2.506, 20.98], [3.222, 4.382, 18.309], [7.236, 2.408, 18.818], [11.175, 4.254, 20.685], [11.384, 9.381, 17.082], [3.199, 7.752, 20.491], [9.906, 9.354, 18.658], [7.308, 9.452, 18.723], [4.964, 0.384, 17.354], [8.447, 7.754, 20.486], [5.916, 6.075, 17.197], [11.174, 7.756, 20.679], [10.164, 7.713, 16.707], [3.202, 4.257, 20.498], [9.705, 7.755, 22.068], [4.455, 0.747, 22.076], [8.732, 0.707, 18.405], [4.595, 5.882, 18.691], [8.449, 4.262, 20.482], [3.313, 0.962, 18.349], [5.606, 9.497, 22.501], [9.708, 2.594, 18.633], [10.852, 9.505, 22.494], [9.702, 0.754, 22.065], [8.446, 0.755, 20.479], [2.29, 8.002, 16.787], [2.044, 3.875, 16.749], [11.174, 0.758, 20.681], [5.919, 0.748, 20.679], [2.202, 0.928, 16.701], [4.466, 2.728, 18.141], [5.924, 4.251, 20.688], [4.454, 7.746, 22.076], [4.194, 5.139, 16.385], [6.101, 2.315, 17.011], [9.702, 4.254, 22.068], [8.795, 7.701, 18.393], [7.036, 9.5, 20.968], [11.405, 9.938, 15.134], [10.219, 0.684, 17.114], [2.312, 9.585, 18.785], [3.199, 0.759, 20.491], [5.922, 7.748, 20.686], [6.643, 9.093, 14.882], [8.412, 6.006, 22.447], [4.501, 0.441, 14.063], [1.793, 6.005, 20.976], [7.041, 6.001, 20.973], [4.458, 4.248, 22.081], [11.089, 2.52, 17.14], [1.781, 0.597, 13.109], [5.034, 8.018, 17.378], [2.048, 6.006, 18.84], [9.836, 4.167, 16.617], [7.463, 0.77, 16.782], [5.644, 2.64, 15.074], [10.25, 5.93, 16.232], [9.745, 5.909, 18.197], [3.79, 4.922, 13.287], [6.269, 6.281, 14.969], [6.935, 4.24, 17.022], [7.595, 7.216, 14.847], [1.612, 0.953, 14.77], [10.938, 2.092, 15.032], [2.959, 2.566, 14.628], [4.492, 2.015, 13.895], [7.519, 7.652, 16.732]]}, "run_times": ["melt and quench of 2 cells with the learned potential PET-MAD, 64 runs (158 atoms): 4,164 to 5,514 s each on 4 vCPUs (AMD EPYC).", "r²SCAN relaxation, 128 runs (158 atoms): 107 to 878 s each on 16 vCPUs (AMD EPYC, Intel Xeon).", "HSE06 single point, 4 runs (158 atoms): 490 to 1,251 s each on 16 vCPUs (AMD EPYC, Intel Xeon)."]}